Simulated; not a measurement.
{"formula": "Ca5Ag2Bi", "space_group": "I4/mcm", "property": "relaxed structure and formation energy", "method": {"name": "r²SCAN", "program": "dft", "known_error": "On alloys and other crystals with few anions or none in our tests, it missed measured formation enthalpies by 0.05 eV per atom and volumes by 1.5% on average. Its competing phases and elements may have used any of our builds. Put on one zero, their energies agreed within 0.13 meV per atom in nine of ten, but about one magnetic run in fifty ended in another state."}, "notes": ["A learned potential took the relaxation's first steps, and DFT finished it. No distortion of lower symmetry was looked for, except any that an order of spins or orbitals brings, so the crystal may be unstable against one.", "The values with spin–orbit coupling rest on a further run, with no atom moved and the spins started along c. All the others leave it out.", "The hull is built from a list of measured and predicted phases of these elements, in the same method. Most of those were relaxed by a learned potential and then loosely by DFT, which in a few left the potential's cell as it was.", "In our tests the cohesive energies of 22 transition metals missed by 0.4 eV per atom on average, and a compound carries its elements' errors in proportion.", "Without spin–orbit coupling, which lowers free atoms of Tl, Pb, Bi and Po, the cohesive energy is too high.", "The states at the Fermi level are averaged over about 0.1 eV.", "A label such as Ca1 counts that element's sites, in the structure's order.", "The formation energy is relative to fcc Ca, fcc Ag and rhombohedral Bi.", "Our list of phases has no other structure of this formula, so none was compared."], "caution": "Some of these results are doubtful; see the notes after them.", "structure": {"cell": {"a": 8.08, "c": 14.941}, "sites": [["Ca", "4c", 0, 0, 0], ["Ca", "16l", 0.1685, 0.6685, 0.1412], ["Ag", "8h", 0.377, 0.877, 0], ["Bi", "4a", 0, 0, 0.25]], "relaxed_in": "r²SCAN", "before_relaxation": {"source": "a calculated one, made by putting other elements into a structure from the Materials Project or the Crystallography Open Database and relaxing it with the learned potential PET-OMat", "space_group": "I4/mcm", "cell": {"a": 8.18, "c": 14.841}, "sites": [["Ca", "4c", 0, 0, 0], ["Ca", "16l", 0.1672, 0.6672, 0.141], ["Ag", "8h", 0.3757, 0.8757, 0], ["Bi", "4a", 0, 0, 0.25]]}}, "values": {"formation_energy_eV_per_atom": -0.494, "energy_above_hull_meV_per_atom": 25, "cohesive_energy_eV_per_atom": 2.8, "band_gap_eV": 0.0, "states_at_fermi_level_per_eV_per_atom": 0.5, "unenhanced_sommerfeld_coefficient_mJ_per_K2_per_mol_of_atoms": 1.17, "density_g_per_cm3": 4.26, "volume_Å3_per_atom": 30.48, "magnetic_order": "ferromagnetic", "kind_of_order_is_decided_in_this_method": true, "net_moment_μB_per_formula_unit": 0.45, "formation_energy_with_spin_orbit_eV_per_atom": -0.484, "band_gap_with_spin_orbit_eV": 0.0, "states_at_fermi_level_with_spin_orbit_per_eV_per_atom": 0.5, "dimensions_of_bonding": 3, "is_polar": false, "nearest_neighbours_Å": {"Ag–Ag": 2.81, "Ca–Ag": 3.18, "Ca–Bi": 3.42}, "neighbours": {"Ca1": "4 Ag at 3.20 Å, 8 Ca at 3.67 Å and 2 Bi at 3.74 Å", "Ca2": "3 Ag at 3.18 Å, 2 Bi at 3.42 Å and 4 Ca (2 at 3.67, 1 at 3.75 and 1 at 3.85 Å)", "Ag": "1 Ag at 2.81 Å and 8 Ca (6 at 3.18 and 2 at 3.20 Å)", "Bi": "10 Ca (8 at 3.42 and 2 at 3.74 Å)"}, "lowest_mixture_of_other_formulas": [{"formula": "Ca5Ag3", "space_group": "I4/mcm", "share_of_atoms": 0.667, "formation_energy_eV_per_atom": -0.257, "structure_is_from": "the Materials Project"}, {"formula": "Ca5Bi3", "space_group": "Pnma", "share_of_atoms": 0.333, "formation_energy_eV_per_atom": -1.042, "structure_is_from": "the Materials Project"}], "energy_above_that_mixture_meV_per_atom": 25}, "notes_on_the_results": {"notes": ["The relaxed crystal is itself among the listed phases, one from Alexandria.", "DFT often gives a metal weak moments that the real one lacks, so this one's may not be real."]}, "run_times": {"relaxation_and_ground_state": ["The learned potential PET-MAD, first guess at the structure, which DFT may not use (16 atoms): 15 s on 4 vCPUs (AMD EPYC).", "r²SCAN single point, 11 runs: from 8 s (16 atoms, 75 k-points, light settings) to 3.3 min (16 atoms, 75 k-points, spin-polarised, light settings) on 4 vCPUs, summing to 11 min.", "r²SCAN single point, 2 runs (16 atoms, spin-polarised): 12 s (75 k-points, light settings) and 18 s (200 k-points) on 16 vCPUs.", "r²SCAN relaxation, 2 runs (16 atoms, 75 k-points, 4 steps): 17 s and 44 s (spin-polarised) on 4 vCPUs.", "r²SCAN relaxation (16 atoms, 200 k-points, 4 steps): 12 s on 16 vCPUs (AMD EPYC).", "r²SCAN single point with band energies (16 atoms, 200 k-points, bands at 61 k-points, spin-polarised): 4 s on one H100 GPU.", "r²SCAN single point with density of states (16 atoms, 75 k-points, 600-point k-mesh for the density of states, spin-polarised): 4 s on one H100 GPU.", "r²SCAN+SOC single point with density of states (16 atoms, 75 k-points, 600-point k-mesh for the density of states): 3.2 min on 16 vCPUs (AMD EPYC 9R05).", "Together these used 1.9 vCPU-hours and 8 s of an H100."]}}